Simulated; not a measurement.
{"formula": "KDyP4O12", "space_group": "C2/c", "property": "elastic stiffness", "method": {"name": "r²SCAN, from the stresses under strains of about 1% with the atoms relaxed, at 0 K", "program": "our DFT code", "known_error": "In our tests of r²SCAN on semiconductors and insulators without moments, the bulk modulus was typically 6% from the measured one (167 crystals), and the shear modulus 4%, mostly too high (57)."}, "notes": ["The constants are the independent ones, in Voigt's notation, with x along a and y in the plane of a and b.", "The first three moduli are a polycrystal's, as Hill's means of Reuss's and Voigt's bounds, and they give the sound speeds and the Debye temperature. The hydrostatic bulk modulus is a single crystal's, in the limit of zero pressure. The minimum conductivity is Cahill's estimate of what vibrations alone would carry in the same solid fully disordered, at high temperature, and isn't the crystal's.", "An elastically stable crystal can still have unstable vibrations.", "With 4f held in the core, any softening from those electrons' order or their response to a strain is left out. In our tests on 19 such crystals of trivalent lanthanides, eight of them elements, the bulk modulus was typically 4% from the measured one.", "The remaining notes are on the crystal's structure and ground state.", "Dy is calculated as trivalent, with its 4f electrons held in the core, so their moment and levels are left out. Its PAW file is pslibrary's, regenerated with an added f projector that was set by agreement with VASP.", "The gap in r²SCAN is usually too narrow, but the 4f levels that are left out, above all Pr's and Tb's, can really lie inside a wide gap, and make the real one narrower still."], "structure": {"cell": {"a": 7.808, "b": 12.318, "c": 10.427, "beta": 111.04}, "sites": [["K", "4e", 0, 0.1838, 0.25], ["Dy", "4e", 0, 0.8808, 0.25], ["P", "8f", 0.0427, 0.3283, 0.9976], ["P", "8f", 0.2193, 0.4767, 0.4396], ["O", "8f", 0.0567, 0.2418, 0.601], ["O", "8f", 0.068, 0.4288, 0.9105], ["O", "8f", 0.0982, 0.3707, 0.4324], ["O", "8f", 0.1455, 0.0107, 0.4177], ["O", "8f", 0.2132, 0.3, 0.1146], ["O", "8f", 0.2195, 0.0284, 0.6789]], "relaxed_in": "r²SCAN", "starting_structure": "a measured one from the Crystallography Open Database"}, "values": {"bulk_modulus_GPa": 38.7, "shear_modulus_GPa": 33.0, "young_modulus_GPa": 77.1, "poisson_ratio": 0.17, "elastically_stable": true, "elastic_constants_GPa": {"C11": 97.9, "C12": 2.2, "C13": 15.4, "C22": 66.4, "C23": 26.2, "C33": 110, "C44": 34.4, "C55": 33.0, "C66": 28.0, "C15": -2.2, "C25": 4.6, "C35": -1.7, "C46": 8.3}, "density_g_per_cm3": 3.67, "hydrostatic_bulk_modulus_GPa": 37.3, "bulk_modulus_bounds_GPa": [37.3, 40.2], "shear_modulus_bounds_GPa": [31.6, 34.4], "universal_anisotropy_index": 0.52, "bulk_over_shear_modulus": 1.17, "young_moduli_along_x_y_z_GPa": [95.6, 59.4, 96.9], "linear_compressibilities_along_x_y_z_per_TPa": [9.16, 13.0, 4.72], "longitudinal_sound_speed_km_per_s": 4.75, "transverse_sound_speed_km_per_s": 3.0, "mean_sound_speed_km_per_s": 3.3, "debye_temperature_K": 418, "minimum_lattice_thermal_conductivity_W_per_m_K": 1.1}, "ground_state": {"method": "r²SCAN", "program": "our DFT code", "energy_above_hull_meV_per_atom": 0, "magnetic_order_without_4f_moments": "none"}, "run_times": {"this_property": ["Our DFT code, r²SCAN relaxation in a fixed cell for the elastic constants, 9 runs (36 atoms, 45 k-points): from 21 s (6 steps) to 59 s (7 steps) on 16 vCPUs (AMD EPYC), summing to 5.7 min."]}}